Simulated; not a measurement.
{"formula": "KHgMn2Cl8", "space_group": "P-1", "property": "band gap", "method": {"name": "HSE06, without phonons or spin–orbit coupling", "program": "dft", "known_error": "In our tests HSE06 and r²SCAN disagreed on which magnets are half-metals, as on Co₂MnSi and Co₂FeSi, and we have no test of one spin's gap against measurement."}, "notes": ["HSE06 exaggerates a metal's splitting of the spins, and can make a half-metal of one that really has no such gap, or no moments.", "The calculation keeps the crystal's symmetry, so it could miss a gap that needs orbitals or charges to order, or atoms to pair.", "The remaining notes are on the crystal's structure and ground state.", "r²SCAN+U+rVV10 can choose the wrong magnetic order, or give one to a crystal that really has none."], "caution": "The crystal's structure or ground state is in some doubt; see the notes after the results.", "structure": {"cell": {"a": 6.171, "b": 6.228, "c": 8.361, "alpha": 80, "beta": 78.49, "gamma": 84.12}, "sites": [["K", "1a", 0, 0, 0], ["Hg", "1b", 0, 0, 0.5], ["Mn", "2i", 0.4692, 0.4797, 0.2273], ["Cl", "2i", 0.2389, 0.3251, 0.4755], ["Cl", "2i", 0.2434, 0.7878, 0.7157], ["Cl", "2i", 0.278, 0.3734, 0.0209], ["Cl", "2i", 0.3062, 0.8349, 0.2539]], "relaxed_in": "r²SCAN+U+rVV10 (U = 1.7 eV on Mn)", "starting_structure": "a calculated one from the Alexandria database"}, "values": {"band_gap_eV": 0.0, "gap_of_one_spin_eV": 3.72, "sizes_of_the_largest_moments_within_atomic_spheres_μB": {"Mn": 4.15}}, "ground_state": {"method": "r²SCAN+U+rVV10", "program": "dft", "energy_above_hull_meV_per_atom": 99, "band_gap_eV": 0.0, "band_gap_with_spin_orbit_eV": 0.0, "magnetic_order": "ferromagnetic"}, "notes_on_the_results": {"notes": ["It is a half-metal in HSE06: the minority spin has a gap of 3.72 eV, with the Fermi level about 1.3 eV above the gap's lower edge.", "In r²SCAN+U+rVV10 it is a half-metal too.", "The remaining notes are on the crystal's structure and ground state.", "The crystal's relaxation moved far from the starting structure.", "The ground state's Fermi level lies about 0.4 eV above a gap of about 0.3 eV, with 1 electron between them for every 12 atoms, and about 0.4 eV below a gap of about 1.7 eV, with 1 hole between them for every 12 atoms.", "The crystal comes out as a metal with its U, which suits insulators: a U favours moments, and an order of charges or orbitals that would open a gap can be missed."]}, "run_times": {"this_property": ["HSE06 single point with band energies, 2 runs (12 atoms, 60 k-points, bands at 15 k-points, spin-polarised): 64 to 66 s each on 32 vCPUs (Intel Xeon).", "PBEsol+U single point, 2 runs (12 atoms, 12 k-points, spin-polarised): 13 s each on 4 vCPUs (Intel Xeon).", "PBEsol+U search for the lowest filling of the orbitals (12 atoms, 12 k-points, spin-polarised, light settings): 15 s on 4 vCPUs (Intel Xeon).", "Together these used 72 vCPU-minutes."]}}